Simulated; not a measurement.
{"formula": "RbCrCl3", "space_group": "P-1", "property": "orbital make-up of the electronic states", "method": {"name": "r²SCAN+U+rVV10 (U = 1 eV on Cr), with Löwdin's projections of the states", "program": "our DFT code", "known_error": "In our tests on eleven compounds of Cr to Ni, VASP's U, which acts on other orbitals than our DFT code's, gave the d states 1 to 9 points more of the valence edge, in one made the lowest empty state another band's, and moved the d states' centre up by up to 0.4 eV and the anion's p down by up to 0.6 in the five where those were compared, while another choice of orbitals often changes a share by 10 to 60% of itself."}, "notes": ["Our DFT code projects the states on free atoms' orbitals, made orthogonal by Löwdin's method, and our own script averages over energy, so counts and shares are approximate.", "A shell's centre is the mean energy of the middle 80% of its filled states, over all its element's atoms, and its marks are the means around their 10% and 90% points. Its count includes its share of the bonds, so a formally empty shell has one too.", "Energies are from the valence-band top, and states are counted down to −17 eV. A shell may have gaps between its marks, so its centre is a mean and needn't be a level. Weight in a distant band can pull a mark far out, and the centre too.", "The U lowers the filled states of the shell that it acts on and raises the empty ones, so these figures depend on its size.", "The shares of the highest filled and the lowest empty state are means over any states that are degenerate with them. Those within 0.3 eV can differ, since a flatter band nearby can outweigh that state.", "The rest of the states lies in shells that aren't named, such as most elements' outer s, or in no orbital, as between the atoms. Most metals' empty p shells aren't projected on, so their neighbours' counts and shares take in part of that weight.", "These states are calculated without spin–orbit coupling, which would split Rb 4p.", "The remaining notes are on the crystal's structure and ground state.", "In our tests on five chlorides and bromides, the gap in r²SCAN with a U was up to 1.5 eV too narrow.", "r²SCAN+U+rVV10 can choose the wrong magnetic order, or give one to a crystal that really has none.", "With a U, an order of the d orbitals can distort a crystal far more than it really does."], "caution": "The crystal's structure or ground state is in some doubt; see the notes after the results.", "structure": {"cell": {"a": 6.209, "b": 6.907, "c": 6.92, "alpha": 61.02, "beta": 89.94, "gamma": 87.79}, "sites": [["Rb", "2i", 0.246, 0.6665, 0.6636], ["Cr", "1a", 0, 0, 0], ["Cr", "1d", 0.5, 0, 0], ["Cl", "2i", 0.1975, 0.165, 0.6652], ["Cl", "2i", 0.2419, 0.1585, 0.1563], ["Cl", "2i", 0.3103, 0.6648, 0.1636]], "relaxed_in": "r²SCAN+U+rVV10 (U = 1 eV on Cr)", "starting_structure": "a calculated one from the Materials Project"}, "values": {"filled_shells": {"Rb 4p": {"electrons_per_atom": 6.0, "centre_eV": -10.82, "lower_mark_eV": -10.9, "upper_mark_eV": -10.8}, "Cr 3d": {"electrons_per_atom": 4.6, "centre_eV": -2.05, "lower_mark_eV": -4.9, "upper_mark_eV": -0.2}, "Cl 3p": {"electrons_per_atom": 5.6, "centre_eV": -3.77, "lower_mark_eV": -5.1, "upper_mark_eV": -2.4}}, "shares_within_0.3_eV_of_the_valence_band_top_percent": {"Cr 3d": 69, "Cl 3p": 27, "the rest": 5}, "shares_within_0.3_eV_of_the_conduction_band_bottom_percent": {"Cr 3d": 70, "Cl 3p": 23, "the rest": 6}, "shares_of_the_highest_filled_state_percent": {"Cr 3d": 68, "Cl 3p": 28, "the rest": 4}, "shares_of_the_lowest_empty_state_percent": {"Cr 3d": 72, "Cl 3p": 22, "the rest": 7}}, "ground_state": {"method": "r²SCAN+U+rVV10", "program": "our DFT code", "energy_above_hull_meV_per_atom": 0, "magnetic_order": "antiferromagnetic"}, "notes_on_the_results": {"notes": ["The highest energy at which Rb 4p holds most of the states is −10.75 eV, and the next band begins 4.75 eV above that.", "The remaining notes are on the crystal's structure and ground state.", "The crystal's relaxation began in space group C2/m with 10 atoms in the primitive cell, and didn't keep that symmetry.", "The electrons with a U may settle in several states, and this is the lowest that a search found in this cell."]}, "run_times": {"this_property": ["Our DFT code, r²SCAN+U+rVV10 single point with density of states (20 atoms, 48 k-points, 360-point k-mesh for the density of states, spin-polarised): 2.5 min on 16 vCPUs (AMD EPYC)."]}}